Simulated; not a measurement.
{"formula": "Ba2Ta6O15(SeO3)2", "space_group": "C2/m", "property": "lattice thermal conductivity", "of": {"temperature_K": 600}, "method": {"name": "the phonons' Boltzmann equation with three-phonon, four-phonon and isotope scattering, and wave-like tunnelling between branches, on forces from r²SCAN", "program": "The DFT code, phono3py 4.13 and FourPhonon 1.3, with our own scripts for the force constants", "known_error": "In our tests near 300 K, some in PBEsol, crystals that were too anharmonic for this method or had imaginary modes came out at 0.3 to 4 times the measured value."}, "notes": ["The crystal is taken as perfectly ordered, and any mixing of its elements on one kind of site, as in a solid solution, would usually lower the conductivity, and greatly if their masses differ widely.", "An element's sites are numbered in the order in which the structure lists them.", "Wavevectors q are in the reciprocal axes of the conventional cell.", "The values leave out spin–orbit coupling.", "The remaining notes are on the crystal's structure and ground state.", "In a wide-gap oxide of Ti, V, Nb, Ta, Mo or W, the gap in r²SCAN is typically 0 to 15% below the measured edge of absorption, by our tests.", "With spin–orbit coupling a gap in r²SCAN is usually too narrow, so it needn't be nearer the real one than the gap without."], "caution": "Some of these results are doubtful; see the notes after them.", "structure": {"cell": {"a": 16.606, "b": 5.667, "c": 9.633, "beta": 97.18}, "sites": [["Ba", "4i", 0.1355, 0, 0.5338], ["Ta", "4i", 0.0996, 0, 0.9188], ["Ta", "4i", 0.3215, 0, 0.83], ["Ta", "4i", 0.4818, 0, 0.3334], ["Se", "4i", 0.2729, 0, 0.2692], ["O", "2a", 0, 0, 0], ["O", "4h", 0, 0.2799, 0.5], ["O", "4i", 0.2073, 0, 0.842], ["O", "4i", 0.3548, 0, 0.396], ["O", "4i", 0.4136, 0, 0.7164], ["O", "8j", 0.0632, 0.2403, 0.7783], ["O", "8j", 0.1458, 0.2502, 0.0519], ["O", "8j", 0.2201, 0.229, 0.333]], "relaxed_in": "r²SCAN", "starting_structure": "a guess, made by putting other elements into another crystal's structure, and relaxing or resizing it with learned potentials"}, "values": {"conductivity_W_per_m_K": null}, "ground_state": {"method": "r²SCAN", "program": "dft", "energy_above_hull_meV_per_atom": 0, "magnetic_order": "none"}, "notes_on_the_results": {"notes": ["The conductivity isn't settled, since at 600 K the calculated widths of its phonons are on average 8.5% of their frequencies, and we trust this perturbation theory only up to 8%. The fitted force constants give no imaginary phonon.", "The solution itself came to 1.60 W/(m K), as a mean over directions. That and the figures below may be far off, and count as no values. In our tests, crystals that were too anharmonic mostly came out at 0.4 to 0.9 times their measured conductivities, but CuI at 4 times. The force constants were fitted to the forces in 70 randomly displaced supercells, with Born charges found by perturbation theory with r²SCAN.", "By direction, the solution came to 1.70 W/(m K) along a, 1.93 along b and 1.19 along c.", "The heat capacity is 2.63 MJ/(m³ K). In displacements as large as classical thermal motion's, the cubic forces are 20% of the harmonic ones. The strongest bonds set that figure, which says little of a loosely held atom. Over all the modes, most of which carry little heat, the phonons' widths are on average 8.5% of their frequencies. Four-phonon collisions make 19% of the scattering of those that carry the heat.", "Half of the heat is carried by phonons below 51 cm⁻¹, and nine tenths below 349, in a spectrum that reaches 1010. Half is carried by free paths of over 7.5 nm, in modes that hold 0.57% of the heat capacity. Half is carried by phonons that are faster than 2.6 km/s, and half by those that live longer than 2.4 ps. These medians follow whichever modes still carry the heat, so more scattering can raise them.", "By frequency, in steps of 100 cm⁻¹ from zero, the shares of the heat are 70, 12, 6, 4, 2, 1 and 1%, with 4% above 700. By branch, counted from the lowest at each wavevector, the first 6 carry 21, 27, 8, 5, 1 and 1%, and the other 87 together 37%.", "These are the 8 modes with the largest shares of the heat on this mesh of 210 wavevectors, each with its number of equivalent wavevectors, its frequency, speed and lifetime, and their joint share: branch 2 at q = (0, 1/7, 1/5), ×4, 34 cm⁻¹, 3.2 km/s, 8.4 ps, 3.9%; branch 2 at q = (0, 1/7, 0), ×2, 29 cm⁻¹, 3.4 km/s, 9.7 ps, 3.2%; branch 1 at q = (0, 1/7, 1/5), ×4, 29 cm⁻¹, 2.6 km/s, 10 ps, 2.9%; branch 1 at q = (1/3, 0, 0), ×2, 20 cm⁻¹, 3.0 km/s, 13 ps, 2.5%; branch 3 at q = (0, 1/7, 0), ×2, 48 cm⁻¹, 5.0 km/s, 3.4 ps, 2.4%; branch 1 at q = (1/3, 1/7, 0), ×4, 29 cm⁻¹, 2.8 km/s, 7.1 ps, 2.4%; branch 2 at q = (1/3, 0, −1/5), ×2, 25 cm⁻¹, 2.6 km/s, 17 ps, 2.4%; branch 2 at q = (0, 0, 1/5), ×2, 21 cm⁻¹, 3.0 km/s, 11 ps, 2.3%. The modes nearest Γ also stand for the longer waves that the mesh misses, so their shares, and those of the lowest frequencies, depend on the mesh. The four-phonon rates are sampled at random, so the lifetime and share of a mode that is scattered mostly that way can be far off.", "It would be 12% higher without four-phonon scattering, the same with one isotope of each element, and the same by relaxation times, which treat every collision as resisting the flow. Tunnelling between modes gives 58% of it, or 0.93 W/(m K), which is left out of the shares of the heat above. Our own correction for the longest sound waves, which phono3py's mesh samples poorly, gives 7% of the conductivity. In grains of 100 nm, whose walls scatter every phonon, it is 1.53 W/(m K), or 96% as much. That includes 0.93 W/(m K) of tunnelling, which was calculated again with the walls' scattering added to the modes' widths. Of the heat in those grains, tunnelling aside, half is carried below 55 cm⁻¹ and nine tenths below 378, and the lowest three branches carry 51%. With tunnelling, the conductivity within such a grain is 1.62 W/(m K) along a, 1.83 along b and 1.13 along c. Tunnelling isn't calculated again for the mean values without four-phonon scattering and with one isotope of each element, but is held at 0.93 W/(m K).", "By the fitted force constants, the lowest optical mode at Γ is 49 cm⁻¹, with 68% of its kinetic energy on O (40% on O6 and 15% on O7) and 26% on Ta (20% on Ta3); and the lowest mode of the waves that double the cell, at the zone-boundary point q = (1, 0, 0), is 31 cm⁻¹, with 73% of its kinetic energy on O (19% on O6 and 12% on O7) and 19% on Ba. Under 40 cm⁻¹ the fit can be off by tens of cm⁻¹, and can hide a weak instability. A mode can be low because its atoms are heavy, so these shares needn't show which atom is held most loosely.", "At 600 K its phonons are strongly damped. Heat then also shifts their frequencies, which is left out, and can change the value by a third or more.", "A separate calculation of its harmonic spectrum, by frozen waves, found no imaginary mode at its own wavevectors."]}, "run_times": {"this_property": ["Drawing of randomly displaced supercells: 3 s on 4 vCPUs (AMD EPYC).", "r²SCAN single point, 74 runs: from 5 s (93 atoms, 2 k-points) to 70 s (155 atoms, 6 k-points) on 16 vCPUs, summing to 37 min.", "r²SCAN DFPT permittivity and Born charges with their ground state (31 atoms, 24 k-points, further k-points of its own for the field's response): 43 s on 16 vCPUs (Intel Xeon).", "phono3py and FourPhonon, phonon Boltzmann transport with three-phonon scattering and randomly sampled four-phonon processes, after a fit of force constants to given forces (31 atoms, 210 three-phonon q-points): 8.4 min on 16 vCPUs (AMD EPYC).", "Together these used 12 vCPU-hours."]}}